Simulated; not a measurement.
{"formula": "SrMg2Bi2", "space_group": "P-3m1", "property": "point defect", "of": {"defect": "Li on Sr's site"}, "method": {"name": "HSE06 supercell at one k-point, with the atoms held where r²SCAN+rVV10 left them after a search in PBEsol, and corrected for its size", "program": "VASP 6.6.1, with our DFT code for the band gap and the permittivities, and pydefect 0.10.1 for the correction"}, "notes": ["Charges from +1 to −1 were calculated, in a supercell of 50 atoms whose images lie 11.5 Å apart. There, at one mean-value k-point, away from Γ, VASP relaxed eight defect structures with PBEsol, and then, with r²SCAN+rVV10, the best at each charge that the defect held. A relaxation stops, often at its first step in the second functional, once it is predicted to gain under 4 meV more in the first or 8 meV in the second, and that gain is counted. One that runs out of steps may have up to 50 meV left. The size correction (after Kumagai and Oba) uses a static permittivity of 15.0 to 16.3 by axis.", "Only the nearest neighbours are listed, so longer bonds may be left out.", "A shallow level's depth isn't the hybrid's own, since the model takes its mass and permittivity from the study in r²SCAN.", "The remaining notes are on the crystal's structure and ground state.", "The ground state's two gaps alone don't show whether spin–orbit coupling has inverted the bands.", "Without spin–orbit coupling, the gap in r²SCAN+rVV10 of a compound of Pb, Bi or Po can be far wider than the real one, as it is in PbTe and Bi₂Te₃.", "With spin–orbit coupling a gap in r²SCAN+rVV10 is usually too narrow, unless the bands are inverted, so it needn't be nearer the real one than the gap without."], "caution": "Some of these results are doubtful; see the notes after them.", "structure": {"cell": {"a": 4.798, "c": 7.936}, "sites": [["Sr", "1a", 0, 0, 0], ["Mg", "2d", "1/3", "2/3", 0.3742], ["Bi", "2d", "1/3", "2/3", 0.7467]], "relaxed_in": "r²SCAN+rVV10", "starting_structure": "a calculated one from the Materials Project"}, "values": {"host_band_gap_eV": 1.13, "stable_charges": [0, -1], "transition_levels": [{"charges": "0/-1", "above_valence_band_eV": 0.02, "below_conduction_band_eV": 1.1, "kind": "shallow acceptor"}]}, "ground_state": {"method": "r²SCAN+rVV10", "program": "our DFT code", "energy_above_hull_meV_per_atom": 0, "magnetic_order": "none"}, "notes_on_the_results": {"notes": ["VASP then ran HSE06 on two of the defect's structures and on the perfect cell, with the atoms held. Those are the states that were stable in r²SCAN or might become so, and the hybrid hasn't tested any other charge. The valence-band top is the perfect cell's highest level, moved by r²SCAN's step from its k-point to the true top, and the gap of 1.1 eV is HSE06's by our DFT code. These values leave out spin–orbit coupling, which narrows the ground state's gap by 0.57 eV.", "As the Fermi level rises through the gap, the defect's charge goes from 0 to −1. (0/−1) is shallow: no deeper state of its hole was found, and a hydrogen-like model with a calculated band mass of 0.37 free-electron masses binds it by roughly 0.021 eV. No positive state was found to be stable in the gap.", "Counting from the valence-band top, the study from r²SCAN+rVV10's energies, in the same gap, has (0/−1) shallow, about 0.021 eV from the valence-band top by a hydrogen-like model.", "At a charge of −1, it has 6 Bi at 3.32 to 3.37 Å and 6 Mg at 4.02 to 4.06 Å, where Sr had 6 Bi at 3.42 Å and 6 Mg at 4.06 Å.", "In HSE06 some of the charge is in a band at a charge of 0, so that state is left out.", "These further numbers aren't settled. A state at a charge of 0 isn't counted, since some of the charge is in a band. If it is counted, then by HSE06's own states, at 0 and −1, (0/−1) lies 0.03 eV above the valence-band top. The energy of so spread a hole depends on the cell. At its one k-point, the perfect crystal's highest filled level lies 0.19 eV below the valence-band top, and the hole gains up to 0.08 eV by exchange with itself."], "on_the_method": {"known_error": "Only two deep acceptors' levels were checked, which were 0.06 and 0.13 eV deeper than measured."}}, "run_times": {"this_property": ["Our DFT code, r²SCAN single point, 2 runs (5 atoms): 4 s (75 k-points) and 8 s (288 k-points) on 4 vCPUs (AMD EPYC).", "Our DFT code, r²SCAN single point with band energies, 2 runs (5 atoms, 75 k-points): 6 s (bands at 19 k-points) and 8 s (bands at 68 k-points) on 4 vCPUs (AMD EPYC).", "Our DFT code, HSE06 single point with band energies (5 atoms, 144 k-points, bands at 1 k-point): 36 s on 16 vCPUs (AMD EPYC).", "Our DFT code, r²SCAN single point with band energies (5 atoms, 144 k-points, bands at 4 k-points): 7 s on 4 vCPUs (AMD EPYC).", "Our DFT code, r²SCAN DFPT Γ-point phonons, permittivity and Born charges with their ground state (5 atoms, 196 k-points, 847-point k-mesh for the density and further k-points of its own for the field's response): 48 s on 16 vCPUs (AMD EPYC).", "pydefect, finite-size charge corrections, 8 runs: 2 s each on 4 vCPUs (AMD EPYC), summing to 16 s.", "Its runs, timed or not, include those on the perfect crystal, and the semilocal search for the defect's structures."]}}